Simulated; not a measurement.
{"property": "migration barrier of a dopant or an impurity", "host": "TiO2", "host_structure": "anatase", "guest": "Mo", "defect": "interstitial Mo", "charge": 6, "unpaired_electrons": 0, "choice_of_charge": "A rough first look in r²SCAN tried the charges +6, +5, +4, +3 and +2. This one was taken as the lowest of those over part of the gap. It needn't be the stable one at a given Fermi level.", "definition": "The highest point of the lowest path that was found on which the guest can travel without end in at least one direction, counted from the defect's lowest form (a form is a relaxed local minimum), at a fixed charge and spin. As for diffusion in equilibrium, the path needn't pass through that form, though a guest that starts there has to get out of it first. The guest may take a host atom's site while that atom stays beside it (within 3.3 Å for the lowest form, unless the path has a lower one, and about 4.7 Å on the way, or 0.3 Å more in the larger cell). It leaves out the energy to form the defect, and any trapping at others.", "method": "Plane-wave PAW DFT in our DFT code, on the host's r²SCAN lattice, with the supercell fixed and all atoms free. Forms were relaxed from many starts and joined by climbing-image elastic bands, in r²SCAN at 420 eV, in 96 sites with one mean-value k-point. The search then went on from its low forms and hops in 216 sites with one mean-value k-point. In all it took 162 relaxations and 155 bands in r²SCAN. r²SCAN's barrier is from single points on the deciding structures, at 520 eV with 2×2×2 k-points. HSE06's adds to each of those the change from r²SCAN to HSE06 in the 96-site cell, where both relaxed the forms and the bands. HSE06 had no search of its own. The barrier has no spin polarisation. Single points at 420 eV, with the searches' k-points, then tested the lowest form and the highest saddle against r²SCAN's triplet and, if that lay under 2.5 eV above, against a start with opposite spins. Warnings about magnetism can come from those. A charged cell has a uniform background, and no correction, which would nearly cancel in a barrier. There is no zero-point, thermal, spin–orbit or added dispersion term.", "known_errors": "Against measured barriers of interstitials, r²SCAN missed 13 in covalent semiconductors, mostly silicon, by 0.11 eV on average (at worst 0.75 too low); 5 of H, Li and He in TiO₂, SnO₂ and In₂O₃ by 0.42 eV on average (at worst 1.15 too low); and 10 loosely measured ones, most in nitrides, by 0.43 eV on average (at worst 1.15 too low). HSE06 did about as well. None was of a halogen or in HfO₂, ZrO₂ or Al₂O₃, and a measured barrier can include trapping or be along a harder direction. The search can miss a lower form or path. A second one, with other random starts and twice the effort, moved 3 of 97 barriers by over 0.1 eV. VASP, on the same structures, came within 0.02 eV of 18 r²SCAN barriers of closed-shell defects in hosts with a gap, on average, and 0.11 at worst.", "migration_barrier_eV": {"r2SCAN": 2.51, "HSE06": 2.67}, "r2SCAN_barrier_is_for_travel": "in all three dimensions", "directions": {"about": "These are r²SCAN's as relaxed, and those by extent count from form A. Directions and planes are in the conventional cell, and stand for their equivalents, which together may span more dimensions than one path does. All but the lowest had a lighter search, and so are upper bounds.", "r2SCAN_barriers_by_extent_of_travel_eV": {"in all three dimensions": 2.51}, "if_it_never_rests_on_a_host_site": {"r2SCAN_barrier_eV": 1.58, "from_a_form_whose_r2SCAN_energy_is_eV": 0.93, "which_is": "Mo between the sites. Nearest to the guest are 6 O at 1.89 to 1.94 Å."}}, "path": {"about": "Structures and energies here are r²SCAN's as relaxed, before the final single points, and energies count from form A. A letter stands for all of a form's copies by symmetry, and a hop may be taken either way. Up to five of the lowest forms are listed, with those on the path. Other atoms than those named may lie well off their sites.", "forms": {"A": {"r2SCAN_energy_eV": 0.0, "is": "Mo on a site of Ti, with a displaced Ti atom 3.0 Å from it. Nearest to the guest are 6 O at 1.77 to 2.12 Å."}, "B": {"r2SCAN_energy_eV": 0.08, "is": "Mo on a site of Ti, with a displaced Ti atom 3.0 Å from it. Nearest to the guest are 4 O at 1.78 to 1.87 Å and 2 O at 2.12 Å."}, "C": {"r2SCAN_energy_eV": 0.93, "is": "Mo between the sites. Nearest to the guest are 6 O at 1.89 to 1.94 Å."}, "D": {"r2SCAN_energy_eV": 1.07, "is": "Mo between the sites. Nearest to the guest are 5 O at 1.77 to 1.87 Å."}, "E": {"r2SCAN_energy_eV": 1.35, "is": "Mo on a site of Ti, with a displaced Ti atom 2.9 Å from it. Nearest to the guest are 6 O at 1.78 to 2.09 Å."}}, "hops": [{"hop": 1, "between": ["D", "C"], "largest_moves": "O by 0.8 Å and Mo by 0.4 Å", "r2SCAN_energies_along_it_eV": [1.07, 1.15, 1.17, 1.04, 0.93]}, {"hop": 2, "between": ["D", "D"], "largest_moves": "Mo by 2.4 Å", "r2SCAN_energies_along_it_eV": [1.07, 1.31, 1.66, 2.51, 2.32, 2.07, 1.28, 1.07], "is_the_highest": true}], "a_sequence_of_hops_that_repeats": [1, 2, 1], "at_the_highest_saddle": "Nearest to the guest are 6 O at 1.81 to 2.05 Å.", "r2SCAN_top_of_the_lowest_path_found_that_passes_through_A_as_relaxed_eV": 2.82}, "r2SCAN_as_relaxed_by_sites_in_the_supercell_eV": {"96": 2.37, "216": 2.51, "96, for the larger cell's form and saddle": 2.37}, "structures": {"about": "The cells are the host's r²SCAN ones. The atoms are those within 4.5 Å of the guest, in Å from it, as r²SCAN relaxed them. The saddle needn't lie beside the lowest form.", "space_group": "I4_1/amd (141)", "conventional_cell_ang": [[3.778, 0.0, 0.0], [0.0, 3.778, 0.0], [0.0, 0.0, 9.583]], "supercell_ang": [[0.0, 11.334, -9.583], [-11.334, 0.0, -9.583], [-11.334, 0.0, 9.583]], "lowest_form": ["Mo 0.00 0.00 0.00", "O -1.74 -0.15 0.28", "O 0.24 1.73 -0.30", "O 0.19 -0.16 1.87", "O 0.15 -0.16 -1.91", "O 0.18 -2.05 -0.34", "O 2.07 -0.34 0.27", "Ti 2.11 -2.09 -0.46", "Ti -1.81 -0.18 2.49", "Ti 0.21 1.80 -2.53", "Ti 2.19 -0.16 2.44", "Ti 0.03 -2.16 -2.47", "O -1.65 1.71 2.76", "O -1.69 1.67 -2.81", "O 2.09 -2.07 -2.28", "Ti -3.77 -0.17 -0.07", "Ti 0.20 3.78 0.02", "O -1.63 -2.07 2.75", "O 2.04 1.71 2.74", "O 2.10 1.64 -2.81", "O -1.75 -2.02 -2.80", "O -1.68 3.58 0.38", "O 2.08 -2.07 2.70", "O -3.59 1.70 -0.43", "O -3.59 -0.19 1.94", "O 0.21 3.59 -1.97", "Ti 0.03 -4.15 0.02", "O 0.20 3.67 1.97", "O -3.61 -2.06 -0.43", "O -3.66 -0.18 -2.01", "Ti 4.19 -0.02 -0.03", "O 2.09 3.63 0.38", "O 3.95 1.75 -0.41", "O 2.09 -3.80 0.26", "O -1.74 -3.97 0.38", "O 0.10 -3.96 -1.97", "O 3.98 -0.13 1.93", "O 0.21 -4.03 1.92"], "highest_saddle": ["Mo 0.00 0.00 0.00", "O 0.00 1.23 -1.33", "O 0.00 -0.97 1.60", "O -1.34 -1.07 -0.82", "O 1.34 -1.07 -0.82", "O -1.82 0.69 0.65", "O 1.82 0.69 0.65", "Ti -2.21 0.99 -1.35", "Ti 2.21 0.99 -1.35", "O 0.00 2.37 1.43", "Ti 2.14 -1.25 1.34", "Ti -2.14 -1.25 1.34", "O -2.15 2.72 -0.83", "Ti -1.90 2.77 1.19", "Ti 1.90 2.77 1.19", "O 2.15 2.72 -0.83", "O 0.00 -3.19 -1.64", "O -1.95 -2.98 0.74", "O 1.95 -2.98 0.74", "O 1.85 0.81 -3.15", "O -1.85 0.81 -3.15", "Ti 0.00 0.80 -3.77", "Ti 1.87 -3.14 -1.25", "Ti -1.87 -3.14 -1.25", "Ti 0.00 -1.17 3.70", "O 1.91 -1.20 3.16", "O -1.91 -1.20 3.16", "O 0.00 0.74 3.96", "O 0.00 -1.11 -3.99", "O -3.90 0.61 -1.62", "O 3.90 0.61 -1.62", "O -3.88 -1.06 1.56", "O 3.88 -1.06 1.56", "Ti 0.00 2.63 3.58"]}, "warnings_in_any_run_including_those_set_aside": {"cutoff_below_recommended": "The cutoff of 420 eV is below the recommended 500 eV.", "changed_orbitals": "An atom's p, d or f electrons moved to other orbitals or atoms between two SCF runs.", "lost_moment": "An atom or the cell lost its initial magnetic moment.", "changed_spin": "The magnetic moment of an atom or the cell changed by 0.4 Bohr magnetons between two SCF runs.", "neb_end_point": "The first end point is at least 0.132 eV higher than another geometry on the same side of the energy maximum, so the barrier from this end point is underestimated."}, "run_times": ["a first look at one charge, with several r²SCAN relaxations side by side, in our DFT code (97 atoms): 521 s on 16 vCPUs (AMD EPYC).", "a stretch of the search, which is many r²SCAN relaxations and elastic bands, in our DFT code, 6 runs (97 to 217 atoms): 717 to 6,488 s each on 16 vCPUs (AMD EPYC).", "r²SCAN single point, in our DFT code, 2 runs (97 atoms): 34 to 50 s each on 16 vCPUs (AMD EPYC).", "r²SCAN single point, at the higher cutoff and on the finer mesh, in our DFT code, 3 runs (217 atoms): 158 to 224 s each on 16 vCPUs (AMD EPYC).", "relaxations in r²SCAN and then in HSE06, in our DFT code, 2 runs (97 atoms): 109 to 142 s each on 16 vCPUs (AMD EPYC).", "elastic bands in r²SCAN and then in HSE06, with their ends' relaxations, in our DFT code (97 atoms): 629 s on 16 vCPUs (AMD EPYC).", "HSE06 single point, in our DFT code (97 atoms): 67 s on 16 vCPUs (AMD EPYC).", "r²SCAN single points that test a closed shell against spin-polarised states, in our DFT code, 2 runs (97 to 217 atoms): 91 to 438 s each on 16 vCPUs (AMD EPYC).", "r²SCAN and HSE06 single points that test a closed shell against spin-polarised states, in our DFT code (97 atoms): 289 s on 16 vCPUs (AMD EPYC)."]}